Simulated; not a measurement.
{"formula": "MgSiO3", "space_group": "P2_1/c", "property": "point defect", "of": {"defect": "F on O's site", "site": ["O", "4e", 0.3938, 0.2185, 0.5115]}, "method": {"name": "r²SCAN supercell at one k-point, searched from several starting structures in PBEsol, corrected for its size, and set against HSE06's band edges, with the energies of the states that are stable or nearly so from a larger supercell of 160 atoms", "program": "VASP 6.6.1, with our DFT code for the band edges and the permittivity, and pydefect 0.10.1 for the correction", "known_error": "Twenty donors' levels were 0.15 eV from measured ones on average, but the seven deeper than 0.1 eV were 0.4 off and the worst 1.4; formation energies were 0.5 eV off for Schottky and Frenkel pairs, nearly all in halides, and a like calculation of neutral oxygen vacancies was 0.8 eV off; those tests had no larger supercell."}, "notes": ["Only the nearest neighbours are listed, so longer bonds may be left out. An element's sites are numbered in the order in which the structure lists them. HSE06 often makes so wide a gap too narrow, by a few tenths of an eV or, in the widest, by over 2 eV, so levels may lie further from one edge or both than is given, and one just inside the true gap may be missed. The edges' error also passes into the formation energies of charged states, and of those with a shallow or localised carrier.", "The remaining notes are on the crystal's structure and ground state.", "The gap in r²SCAN is typically 20 to 30% too narrow, by our tests."], "values": {"host_band_gap_eV": 6.72, "stable_charges": [1, -1], "transition_levels": [{"charges": "+1/-1", "above_valence_band_eV": 4.69, "below_conduction_band_eV": 2.03}], "formation_energy_with_fermi_level_at_valence_band_top_eV": {"+1": -1.83, "0": 3.49, "-1": 7.56}, "formation_energy_with_fermi_level_in_mid_gap_eV": 1.53, "growth_for_these_energies": {"favours_the_defect": "most", "chemical_potentials_from_elements_at_0_K_eV": {"F": -4.95, "O": -4.54}, "in_equilibrium_with": ["elemental Si", "solid Mg₅Si₂O₈F₂ from the Materials Project", "solid Mg₇Si₈O₂₂F₂ from the Materials Project"]}}, "structure": {"cell": {"a": 9.375, "b": 8.81, "c": 5.166, "beta": 103.28}, "sites": [["Mg", "4e", 0.2441, 0.0127, 0.4573], ["Mg", "4e", 0.2489, 0.6536, 0.4652], ["Si", "4e", 0.0536, 0.1629, 0.825], ["Si", "4e", 0.4567, 0.159, 0.2527], ["O", "4e", 0.1057, 0.193, 0.1543], ["O", "4e", 0.1239, 0.6604, 0.7474], ["O", "4e", 0.1344, 0.0176, 0.7447], ["O", "4e", 0.3665, 0.6604, 0.1797], ["O", "4e", 0.3769, 0.5009, 0.6979], ["O", "4e", 0.3938, 0.2185, 0.5115]], "relaxed_in": "r²SCAN", "starting_structure": "a measured one from the Crystallography Open Database"}, "ground_state": {"method": "r²SCAN", "program": "our DFT code", "energy_above_hull_meV_per_atom": 0, "magnetic_order": "none"}, "notes_on_the_results": {"notes": ["Charges from +1 to −1 were calculated, in a supercell of 80 atoms whose images lie 9.6 Å apart. There, at one mean-value k-point, away from Γ, VASP relaxed 35 defect structures with PBEsol, and then, with r²SCAN, the best at each charge that the defect held. A relaxation stops, often at its first step in the second functional, once it is predicted to gain under 4 meV more in the first or 8 meV in the second, and that gain is counted. One that runs out of steps may have up to 50 meV left. The size correction (after Kumagai and Oba) uses a static permittivity of 6.0 to 7.5 by axis. Each of three sites of O had its own search through the charges. The numbers here are for the site O6, on which the defect costs least in r²SCAN, to within 0.05 eV, at a charge of −1. Of the six sites that O has, only three were calculated.", "Aligned by the mean electrostatic potential, HSE06's valence-band top lies 0.88 eV below r²SCAN's, and its conduction-band bottom 0.22 eV above r²SCAN's, whose gap is 5.63 eV with the supercell's settings. Unless it is said below, a deep level stays put while those edges move, so its depth changes by that edge's shift.", "With r²SCAN, VASP also relaxed the states that are stable or nearly so in a larger supercell, of 160 atoms whose images lie 12.3 Å apart, and corrected them likewise. That changed their energies by +0.01 eV at +1, −0.02 eV at 0 and +0.04 eV at −1. The results include those changes, while the structures and any other state's energy are the first cell's. Counting from the valence-band top, the first cell alone gave (+1/−1) at 4.68 eV.", "The level (+1/−1) takes more than one electron at once (negative U), and there the charge 0 lies 0.63 eV higher.", "At a charge of +1, it has 2 Si at 1.79 Å, where O had 2 Si at 1.66 Å and 1 Mg at 2.27 Å (of which 1 Mg is now 2.61 Å away). At a charge of −1, it has 1 Si at 1.72 Å and 1 Mg at 1.94 Å, where O had 2 Si at 1.66 Å and 1 Mg at 2.27 Å (of which 1 Si is now 2.80 Å away), and lies 1.1 Å off the site, and one O atom has moved 1.8 Å towards the defect's site.", "The levels on the other sites are only for information, and are from r²SCAN's energies in the first supercell, counted from HSE06's valence-band top. On O3 it costs 0.92 eV less in mid-gap, and has (+1/−1) at 5.55 eV. On O4 it costs 0.78 eV less in mid-gap, and has (+1/0) at 5.01 eV; (0/−1) unsettled at 6.49 eV.", "F₂ and O₂ are taken as no richer than at 1000 K and 1 bar, and all else is at 0 K. With the Fermi level less than 1.83 eV above the valence-band top its energy is below zero, so it would form until it had pushed the Fermi level back."]}, "run_times": {"this_property": ["Our DFT code, r²SCAN single point (40 atoms, 24 k-points): 24 s on 4 vCPUs (Intel Xeon 6975P-C).", "Our DFT code, HSE06 single point with band energies (40 atoms, 16 k-points, bands at 4 k-points): 3.5 min on 16 vCPUs (AMD EPYC).", "Our DFT code, r²SCAN single point with band energies (40 atoms, 54 k-points, bands at 4 k-points): 43 s on 4 vCPUs (AMD EPYC 7R13).", "Our DFT code, r²SCAN DFPT Γ-point phonons, permittivity and Born charges with their ground state (40 atoms, 24 k-points, further k-points of its own for the field's response): 2.1 min on 16 vCPUs (AMD EPYC).", "pydefect, finite-size charge corrections, 37 runs: 2 to 3 s each on 4 vCPUs (AMD EPYC), summing to 82 s.", "Its runs, timed or not, include those on the perfect crystal, and any on an element, but not those behind its hull of competing phases."]}}